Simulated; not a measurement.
{"formula": "Ti4MoFe3", "space_group": "P4/mmm", "property": "electric field gradients and quadrupole couplings", "method": {"name": "r²SCAN", "program": "dft", "known_error": "In our tests on 74 crystals, 83 quadrupole couplings of various elements lay typically 10% from the measured ones, and within 25% four times in five, though small ones can be far off."}, "notes": ["The gradients are for atoms at rest. Vzz is the tensor's principal value of largest size. A coupling is the size of eQVzz/h, for the isotope's tabulated quadrupole moment Q (Stone, IAEA, INDC(NDS)-0833, 2021). A site's number counts its element's sites in the structure's order.", "The remaining notes are on the crystal's structure and ground state.", "r²SCAN puts the magnetic metals Cr, Fe and Co too low in energy beside many of their compounds, so one that has been made can seem unstable, most of all where that element is among its competing phases."], "caution": "Some of these results are doubtful; see the notes after them.", "structure": {"cell": {"a": 2.977, "c": 12.161}, "sites": [["Ti", "2g", 0, 0, 0.1385], ["Ti", "2g", 0, 0, 0.3796], ["Mo", "1c", 0.5, 0.5, 0], ["Fe", "1d", 0.5, 0.5, 0.5], ["Fe", "2h", 0.5, 0.5, 0.2605]], "relaxed_in": "r²SCAN", "starting_structure": "a calculated one from the Alexandria database"}, "values": {"sites": {"Ti1": {"Vzz_1e21_V_per_m2": 0.64, "asymmetry": 0.0, "Vzz_axis": "along c", "isotope": "49Ti", "quadrupole_coupling_size_MHz": 3.8, "highest_NQR_line_MHz": 0.815}, "Ti2": {"Vzz_1e21_V_per_m2": 0.2, "asymmetry": 0.0, "Vzz_axis": "along c", "isotope": "49Ti", "quadrupole_coupling_size_MHz": 1.22, "highest_NQR_line_MHz": 0.261}, "Mo": {"Vzz_1e21_V_per_m2": 1.98, "asymmetry": 0.0, "isotope": "95Mo", "quadrupole_coupling_size_MHz": 1.05, "highest_NQR_line_MHz": 0.316}, "Fe1": {"Vzz_1e21_V_per_m2": -1.15, "asymmetry": 0.0}, "Fe2": {"Vzz_1e21_V_per_m2": -1.63, "asymmetry": 0.0}}}, "ground_state": {"method": "r²SCAN", "program": "dft", "energy_above_hull_meV_per_atom": 55, "magnetic_order": "none"}, "notes_on_the_results": {"notes": ["At Ti2, a coarser mesh of k-points changes the gradient by 5%.", "At Mo, Fe1 and Fe2, a coarser mesh of k-points may change the gradient by up to a quarter, or by 0.04 × 10²¹ V/m² where it is small."]}, "run_times": {"this_property": ["r²SCAN single point with electric field gradients (8 atoms, 3,920 k-points): 12 s on 16 vCPUs (AMD EPYC).", "r²SCAN single point with electric field gradients (8 atoms, 1,734 k-points): 28 s on 4 vCPUs (AMD EPYC).", "Together these used 5.1 vCPU-minutes."]}}